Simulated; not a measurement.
{"material": "amorphous Ho₀.₉Hf₀.₁O₁.₅₅ on GaN", "family": "amorphous insulators on GaN and silicon carbide", "design": {"channel": "GaN", "host": "Ho", "guest": "Hf", "share": 0.1, "nitrogen": 0}, "what": "one cell of amorphous Ho₀.₉Hf₀.₁O₁.₅₅", "formula": "Hf4Ho34O59", "method": "Quenched from the melt with the learned potential PET-MAD, which also gave the vibrations, and relaxed with its cell in r²SCAN (our DFT code). The gap with vibrations is from one snapshot, so its difference from the gap at rest is noisy. A gap is at Γ. It passes over one filled level for every 20 anions, and up to as many empty ones that are spread over fewer than ten atoms. The optical permittivity is from r²SCAN in VASP.", "check_against_measurements": {"summary": "Barriers for holes were compared with 18 photoemission values from three groups, mostly of simple oxides on GaN. A change of insulator within one group's values was 0.63 eV off, against 1.03 eV for predicting no change, but among the metal oxides alone it was hardly better than predicting no change. Barriers for electrons failed the same check (1.6 eV off, no better than no change), and oxynitrides, the interface's own dipole and the other properties are unchecked.", "properties": {"barrier for holes": {"bar": "missed, with an error in a change of 0.63 eV, where 0.5 was allowed and predicting no change gives 1.03", "least_change_taken_as_resolved": "0.65 eV"}}, "failed": {"barrier for electrons": "an error in a change of 1.63 eV, against a bar of 0.50 and 1.60 for predicting no change"}}, "known_limit": "Against 12 measured cases on GaN and SiC, ten of this method's conduction edges were within about 0.8 eV, as often high as low. MgO's was about 3 eV too low, and that of an oxide of Al and Ti 1.5 eV too high. So a change in the barrier for electrons between insulators was no better than predicting none. Where our DFT code holds a lanthanide's 4f shell in the core, it uses pslibrary's PAW files with an added f projector. That projector was set by agreement with VASP, so a repeat in VASP isn't wholly independent.", "caveats": ["The learned potential treated Ho as Y. DFT has Ho with its 4f shell in the core, so the edges leave out any 4f levels.", "By our own rule, a cell is partly crystallised if its cations' strongest Bragg peak is over half a perfect crystal's. Glassy ones have 0.15 to 0.4 of it, and some lie between.", "The hybrid's gaps of these glasses can miss those of real films by about 2 eV either way. Silica's is 9.9 eV against a measured 8.9 (Afanas'ev and Stesmans, 2000), and MgO's barriers on GaN are 2.3 eV for holes and 0.1 for electrons, against a measured 1.2 and 2.8 (Supardan and colleagues, 2019)."], "quench_ps": 13.8, "partly_crystallised": false, "density_g_cm3": 8.506, "optical_permittivity_zz": 3.879, "gap_ev": {"r2scan": 3.996, "hse06": 4.971, "dielectric_dependent_pbe0": 5.774, "dielectric_dependent_pbe0_with_vibrations": 5.558}, "cations": {"Hf": {"anions_around": 5.75, "median_bond_angstrom": 2.055}, "Ho": {"anions_around": 6.176, "median_bond_angstrom": 2.26}}, "largest_force_left_ev_angstrom": 0.051, "structure_from_learned_potential": {"lattice_angstrom": [[11.348, 0.0, 0.0], [0.0, 11.348, 0.0], [0.0, 0.0, 11.348]], "sites_fractional": [["O", 0.1706, 0.7558, 0.6072], ["Ho", 0.944, 0.473, 0.7171], ["O", 0.7722, 0.4151, 0.8012], ["O", 0.4998, 0.2843, 0.0342], ["Ho", 0.0146, 0.7266, 0.9581], ["Ho", 0.2547, 0.5563, 0.053], ["O", 0.7193, 0.1553, 0.0018], ["Ho", 0.3351, 0.5164, 0.3728], ["O", 0.381, 0.572, 0.197], ["O", 0.1993, 0.0728, 0.0615], ["Ho", 0.3086, 0.8222, 0.4773], ["O", 0.1764, 0.43, 0.4263], ["O", 0.1731, 0.9313, 0.3557], ["O", 0.2609, 0.3481, 0.0173], ["O", 0.8035, 0.1552, 0.7571], ["Ho", 0.5728, 0.5539, 0.2188], ["Ho", 0.3319, 0.1311, 0.6969], ["Ho", 0.8195, 0.985, 0.9567], ["O", 0.5327, 0.2882, 0.7865], ["Ho", 0.9701, 0.1621, 0.659], ["O", 0.7321, 0.4501, 0.2596], ["O", 0.1251, 0.5111, 0.6482], ["Ho", 0.7077, 0.2829, 0.1538], ["Hf", 0.4027, 0.3486, 0.8876], ["O", 0.0003, 0.8665, 0.1055], ["O", 0.0114, 0.3031, 0.801], ["O", 0.4625, 0.8618, 0.3598], ["O", 0.2529, 0.9814, 0.5854], ["O", 0.874, 0.2305, 0.2561], ["Ho", 0.5714, 0.7969, 0.9761], ["Ho", 0.2908, 0.9153, 0.9692], ["O", 0.4953, 0.05, 0.7185], ["Ho", 0.5092, 0.2414, 0.4056], ["O", 0.8793, 0.3457, 0.568], ["O", 0.625, 0.1515, 0.2641], ["O", 0.2542, 0.7647, 0.0725], ["O", 0.3913, 0.1204, 0.295], ["O", 0.656, 0.9376, 0.8653], ["O", 0.1347, 0.1987, 0.2807], ["Ho", 0.5448, 0.9823, 0.2259], ["Ho", 0.8347, 0.8132, 0.2125], ["Ho", 0.5535, 0.1123, 0.902], ["Hf", 0.1237, 0.9067, 0.7009], ["O", 0.697, 0.8448, 0.5879], ["O", 0.6479, 0.6904, 0.7962], ["O", 0.6623, 0.1925, 0.5029], ["Ho", 0.5485, 0.8729, 0.716], ["O", 0.8896, 0.6155, 0.5782], ["Ho", 0.2416, 0.6381, 0.7582], ["Ho", 0.3417, 0.1908, 0.1169], ["O", 0.3515, 0.1521, 0.8992], ["O", 0.9707, 0.1358, 0.9916], ["O", 0.8225, 0.4056, 0.0412], ["O", 0.4918, 0.4094, 0.3302], ["O", 0.9678, 0.909, 0.6256], ["O", 0.1279, 0.2355, 0.5529], ["O", 0.7005, 0.8917, 0.0979], ["Ho", 0.833, 0.7653, 0.7067], ["Ho", 0.145, 0.2089, 0.9088], ["O", 0.3572, 0.2375, 0.5296], ["O", 0.9757, 0.7471, 0.35], ["O", 0.141, 0.5851, 0.8986], ["Hf", 0.6076, 0.7987, 0.4446], ["O", 0.4191, 0.8152, 0.8526], ["O", 0.0937, 0.59, 0.1496], ["Ho", 0.9972, 0.9207, 0.435], ["O", 0.8563, 0.658, 0.0821], ["Ho", 0.0635, 0.6059, 0.473], ["Ho", 0.0084, 0.2983, 0.4005], ["O", 0.2273, 0.6799, 0.3806], ["Ho", 0.775, 0.5023, 0.4534], ["O", 0.9057, 0.9815, 0.2804], ["O", 0.6939, 0.9165, 0.3462], ["O", 0.4746, 0.744, 0.5738], ["Ho", 0.8507, 0.2685, 0.908], ["O", 0.9476, 0.1092, 0.4753], ["Ho", 0.0283, 0.0804, 0.1659], ["O", 0.9179, 0.8626, 0.8528], ["Ho", 0.6903, 0.2905, 0.6639], ["O", 0.3604, 0.5086, 0.5789], ["O", 0.4628, 0.9825, 0.0511], ["O", 0.9, 0.6259, 0.8305], ["O", 0.6025, 0.6219, 0.0454], ["Ho", 0.5209, 0.5692, 0.6806], ["Ho", 0.7791, 0.1013, 0.3769], ["Ho", 0.2366, 0.1149, 0.4147], ["Ho", 0.1402, 0.7693, 0.2244], ["O", 0.9509, 0.4838, 0.3665], ["Hf", 0.234, 0.3774, 0.5952], ["O", 0.1352, 0.0744, 0.7665], ["O", 0.6348, 0.4635, 0.5806], ["O", 0.665, 0.6577, 0.3636], ["O", 0.1672, 0.8179, 0.8424], ["Ho", 0.7487, 0.5605, 0.9317], ["O", 0.3975, 0.5228, 0.8432], ["Ho", 0.9184, 0.5045, 0.1768], ["O", 0.271, 0.3135, 0.7605]]}, "structure_after_r2scan": {"lattice_angstrom": [[11.196, -0.349, -0.21], [-0.349, 11.137, -0.261], [-0.21, -0.261, 11.397]], "sites_fractional": [["O", 0.1685, 0.7552, 0.6271], ["Ho", 0.9643, 0.4816, 0.7352], ["O", 0.7865, 0.4155, 0.8054], ["O", 0.5209, 0.3472, 0.0532], ["Ho", 0.0261, 0.7462, 0.9548], ["Ho", 0.245, 0.5613, 0.0574], ["O", 0.7205, 0.1595, 0.9933], ["Ho", 0.3161, 0.5191, 0.3582], ["O", 0.3816, 0.5969, 0.1972], ["O", 0.2185, 0.089, 0.0712], ["Ho", 0.2953, 0.8302, 0.4962], ["O", 0.1628, 0.4326, 0.4363], ["O", 0.1709, 0.9279, 0.3523], ["O", 0.2773, 0.3647, 0.0161], ["O", 0.8125, 0.1475, 0.7648], ["Ho", 0.5531, 0.5219, 0.188], ["Ho", 0.3182, 0.129, 0.6955], ["Ho", 0.8291, 0.0013, 0.9222], ["O", 0.5488, 0.2816, 0.7923], ["Ho", 0.9776, 0.1733, 0.6635], ["O", 0.7183, 0.4479, 0.2623], ["O", 0.1441, 0.5158, 0.6555], ["Ho", 0.7131, 0.2778, 0.1541], ["Hf", 0.4213, 0.3564, 0.8847], ["O", 0.0179, 0.8721, 0.1127], ["O", 0.0247, 0.3142, 0.8184], ["O", 0.4425, 0.8787, 0.3843], ["O", 0.2121, 0.9878, 0.5803], ["O", 0.8616, 0.2322, 0.2688], ["Ho", 0.5815, 0.7993, 0.9695], ["Ho", 0.2979, 0.9244, 0.9844], ["O", 0.4658, 0.0246, 0.7189], ["Ho", 0.5117, 0.2645, 0.4207], ["O", 0.8947, 0.336, 0.5924], ["O", 0.6105, 0.1583, 0.2617], ["O", 0.2364, 0.7693, 0.0741], ["O", 0.3848, 0.1269, 0.2999], ["O", 0.6539, 0.9407, 0.8465], ["O", 0.1229, 0.1973, 0.2952], ["Ho", 0.5063, 0.9894, 0.2434], ["Ho", 0.8355, 0.8156, 0.1917], ["Ho", 0.5559, 0.1054, 0.887], ["Hf", 0.0985, 0.9056, 0.7123], ["O", 0.6858, 0.8302, 0.5769], ["O", 0.649, 0.6851, 0.784], ["O", 0.6561, 0.174, 0.5024], ["Ho", 0.5404, 0.8565, 0.7095], ["O", 0.8877, 0.6087, 0.5878], ["Ho", 0.2593, 0.6649, 0.7753], ["Ho", 0.3669, 0.2416, 0.1401], ["O", 0.3708, 0.164, 0.9109], ["O", 0.9803, 0.1441, 0.9975], ["O", 0.8277, 0.4121, 0.0503], ["O", 0.4302, 0.3767, 0.2837], ["O", 0.9542, 0.8821, 0.6059], ["O", 0.1345, 0.2332, 0.5557], ["O", 0.752, 0.8805, 0.043], ["Ho", 0.8266, 0.7573, 0.6987], ["Ho", 0.1579, 0.2138, 0.9206], ["O", 0.366, 0.227, 0.5376], ["O", 0.9643, 0.7373, 0.3377], ["O", 0.1391, 0.5942, 0.8973], ["Hf", 0.5876, 0.7911, 0.4333], ["O", 0.4156, 0.7948, 0.8494], ["O", 0.1113, 0.5601, 0.1802], ["Ho", 0.9947, 0.9235, 0.4309], ["O", 0.8854, 0.6569, 0.0794], ["Ho", 0.0628, 0.6023, 0.4887], ["Ho", 0.0003, 0.2942, 0.4103], ["O", 0.2166, 0.6819, 0.3934], ["Ho", 0.7618, 0.5123, 0.4473], ["O", 0.9028, 0.9825, 0.2781], ["O", 0.6706, 0.8992, 0.3154], ["O", 0.4556, 0.7283, 0.5686], ["Ho", 0.8624, 0.2786, 0.9157], ["O", 0.9321, 0.1053, 0.4832], ["Ho", 0.0401, 0.0711, 0.1619], ["O", 0.9474, 0.8792, 0.8303], ["Ho", 0.7067, 0.2811, 0.6624], ["O", 0.383, 0.4803, 0.5369], ["O", 0.4836, 0.9585, 0.0529], ["O", 0.9001, 0.6397, 0.8334], ["O", 0.6179, 0.6318, 0.0499], ["Ho", 0.5262, 0.5567, 0.6577], ["Ho", 0.7684, 0.0924, 0.3689], ["Ho", 0.2358, 0.1159, 0.4151], ["Ho", 0.1364, 0.764, 0.2342], ["O", 0.9378, 0.4782, 0.3814], ["Hf", 0.2434, 0.3816, 0.5969], ["O", 0.13, 0.0813, 0.7724], ["O", 0.6279, 0.4261, 0.5558], ["O", 0.6194, 0.6303, 0.3728], ["O", 0.1772, 0.8343, 0.8502], ["Ho", 0.7597, 0.5634, 0.9378], ["O", 0.4139, 0.5189, 0.8084], ["Ho", 0.9208, 0.5144, 0.1947], ["O", 0.279, 0.3112, 0.7633]]}, "run_times": ["r²SCAN and HSE06 on the channel's crystal in our DFT code (4 atoms): 11 s on 16 vCPUs (Intel Xeon).", "melt, quench and vibrations of the glass with PET-MAD, 6 runs (97 atoms): 1,953 to 2,037 s each on 4 vCPUs (AMD EPYC).", "r²SCAN relaxation of the glass in our DFT code, 6 runs (97 atoms): 180 to 1,011 s each on 16 vCPUs (Intel Xeon).", "levels of the glass in our DFT code, once with HSE06 and twice with dielectric-dependent PBE0, 6 runs (97 atoms): 402 to 570 s each on 16 vCPUs (Intel Xeon).", "melt and quench of the insulator on the channel with PET-MAD, 10 runs (279 atoms): 588 to 1,548 s each on 16 vCPUs (AMD EPYC, Intel Xeon).", "r²SCAN relaxation of the stack in our DFT code, 10 runs (369 atoms): 468 to 1,016 s each on 16 vCPUs (Intel Xeon)."]}